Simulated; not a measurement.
{"formula": "In4Te3", "space_group": "Pnnm", "property": "core-level binding energy in X-ray photoemission", "of": {"line": "In 3d5/2"}, "method": {"name": "HSE06 without the valence electrons' spin–orbit coupling, with a core electron taken out of one atom in a supercell of 84 atoms, and the valence electrons relaxed (ΔSCF)", "program": "dft", "known_error": "In our tests without moments, this calculation in HSE06 put 15 measured lines of elements past Ti too low by 0.4 to 2.8 eV, so only differences between one element's crystals should be set against measurements."}, "notes": ["The hole leaves the supercell charged. The DFT code adds 0.09 eV for its periodic images, with the electrons' permittivity of 15.6 to 19.2 that it gives in r²SCAN.", "Counted from the valence band's top, an energy tells as much of that top as of the atom's charge, and a spectrum that is counted from the Fermi level would lie higher.", "If the valence band's top is mainly of the p states of Te, spin–orbit coupling would raise it, and the energy with it, by tenths of an eV.", "The sites of In are numbered as the structure lists them, and a value without a site is the mean over its atoms.", "The energies are the calculation's own, with no measured line to set their scale. In the supercell, the DFT code's search for a lower state of the electrons was off. Satellites, vibrations and surfaces are left out."], "caution": "The crystal's structure or ground state is in some doubt; see the notes after the results.", "values": {"binding_energy_from_the_valence_band_top_eV": 441.77, "binding_energy_from_the_valence_band_top_by_site_eV": {"In1": 441.67, "In2": 441.75, "In3": 441.81, "In4": 441.87}, "counted_from": "the valence band's top"}, "structure": {"cell": {"a": 12.838, "b": 15.713, "c": 4.454}, "sites": [["In", "4g", 0.0257, 0.1852, 0], ["In", "4g", 0.1063, 0.4292, 0], ["In", "4g", 0.1456, 0.0375, 0], ["In", "4g", 0.1554, 0.7145, 0], ["Te", "4g", 0.3525, 0.4241, 0], ["Te", "4g", 0.3598, 0.0961, 0], ["Te", "4g", 0.3628, 0.7758, 0]], "relaxed_in": "r²SCAN+rVV10", "starting_structure": "a measured one from the Crystallography Open Database"}, "ground_state": {"method": "r²SCAN+rVV10", "program": "dft", "energy_above_hull_meV_per_atom": 0, "magnetic_order": "none"}, "notes_on_the_results": {"notes": ["The same calculation in plain r²SCAN gives a mean of 444.22 eV. Part of that difference is the core's own, and alike in all of the element's crystals.", "The remaining notes are on the crystal's structure and ground state.", "The ground state's band edges weren't searched for again with spin–orbit coupling, so its gap with that may be too wide.", "In r²SCAN+rVV10, a gap as narrow as this crystal's is often half the real one, or less."]}, "run_times": {"this_property": ["HSE06 single point (28 atoms, 12 k-points): 56 s on 16 vCPUs (AMD EPYC).", "r²SCAN DFPT permittivity and Born charges with their ground state (28 atoms, 48 k-points, 144-point k-mesh for the density and further k-points of its own for the field's response): 5.6 min on 16 vCPUs (AMD EPYC).", "pydefect, image-charge correction: 1 s on 4 vCPUs (AMD EPYC).", "HSE06 ΔSCF core-level binding energy from a ground state and a spin-polarised core-hole run, 4 runs (84 atoms, 4 k-points): 2.4 to 3.8 h each on 32 vCPUs (Intel Xeon), summing to 13 h.", "r²SCAN+rVV10 single point (28 atoms, 12 k-points): 23 s on 4 vCPUs (AMD EPYC).", "r²SCAN single point (28 atoms, 12 k-points): 22 s on 4 vCPUs (AMD EPYC).", "r²SCAN ΔSCF core-level binding energy from a ground state and a spin-polarised core-hole run, 4 runs (84 atoms, 4 k-points): 6.3 to 7.7 min each on 16 vCPUs (AMD EPYC), summing to 28 min.", "Together these used 411 vCPU-hours."]}}